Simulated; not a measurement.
{"formula": "BaSrAs4", "space_group": "Pm", "property": "relaxed structure and formation energy", "method": {"name": "r²SCAN+rVV10", "program": "dft", "known_error": "On compounds with a large volume per atom in our tests, it missed measured formation enthalpies by 0.06 eV per atom and volumes by 1.7% on average. Its competing phases and elements may have used any of our builds. Put on one zero, their energies agreed within 0.13 meV per atom in nine of ten, but about one magnetic run in fifty ended in another state."}, "notes": ["A learned potential took the relaxation's first steps, and DFT finished it. No distortion of lower symmetry was looked for, except any that an order of spins or orbitals brings, so the crystal may be unstable against one.", "The hull is built from a list of measured and predicted phases of these elements, in the same method. Most of those were relaxed by a learned potential and then loosely by DFT, which in a few left the potential's cell as it was.", "A label such as As1 counts that element's sites, in the structure's order.", "The formation energy is relative to bcc Ba, fcc Sr (ferromagnetic in r²SCAN+rVV10, unlike the real metal; the moments lower that metal by about 8 meV per Sr atom) and grey As.", "Our list of phases has no other structure of this formula, so none was compared."], "caution": "Some of these results are doubtful; see the notes after them.", "values": {"formation_energy_eV_per_atom": -0.936, "energy_above_hull_meV_per_atom": 35, "cohesive_energy_eV_per_atom": 3.67, "band_gap_eV": 0.0, "states_at_fermi_level_per_eV_per_atom": 0.06, "unenhanced_sommerfeld_coefficient_mJ_per_K2_per_mol_of_atoms": 0.15, "density_g_per_cm3": 5.36, "volume_Å3_per_atom": 27.07, "magnetic_order": "none", "dimensions_of_bonding": 3, "is_polar": true, "nearest_neighbours_Å": {"As–As": 2.52, "Sr–As": 3.16, "Ba–As": 3.29}, "neighbours": {"Ba": "9 As at 3.29 to 3.59 Å [1 more As at 3.97 Å]", "Sr": "10 As at 3.16 to 3.72 Å", "As1": "2 As at 2.52 Å (101° apart), 2 Sr at 3.29 Å and 2 Ba at 3.29 and 3.37 Å", "As2": "2 As at 2.53 Å (100° apart), 4 Sr (2 at 3.22 and 2 at 3.23 Å) and 1 Ba at 3.59 Å", "As3": "2 As at 2.53 Å (100° apart), 2 Sr at 3.32 and 3.72 Å and 4 Ba (2 at 3.33 and 2 at 3.35 Å)", "As4": "2 As at 2.52 Å (101° apart), 2 Sr at 3.16 and 3.25 Å and 2 Ba at 3.43 Å"}, "shortest_distances_of_other_pairs_Å": {"Ba–Ba": 3.89, "Sr–Sr": 3.89}, "lowest_mixture_of_other_formulas": [{"formula": "BaAs3", "space_group": "C2/m", "share_of_atoms": 0.444, "formation_energy_eV_per_atom": -0.795, "structure_is_from": "the Materials Project"}, {"formula": "Sr3As4", "space_group": "Fdd2", "share_of_atoms": 0.389, "formation_energy_eV_per_atom": -1.163, "structure_is_from": "the Materials Project"}, {"formula": "BaAs2", "space_group": "Pc", "share_of_atoms": 0.167, "formation_energy_eV_per_atom": -0.992, "structure_is_from": "the Materials Project"}], "energy_above_that_mixture_meV_per_atom": 35}, "structure": {"cell": {"a": 4.727, "b": 3.887, "c": 8.944, "beta": 98.73}, "sites": [["Ba", "1a", 0, 0, 0], ["Sr", "1b", 0.194, 0.5, 0.4472], ["As", "1a", 0.4349, 0, 0.7348], ["As", "1a", 0.6603, 0, 0.3326], ["As", "1b", 0.5467, 0.5, 0.1527], ["As", "1b", 0.7519, 0.5, 0.6924]], "relaxed_in": "r²SCAN+rVV10", "before_relaxation": {"source": "a calculated one from the Open Quantum Materials Database", "space_group": "Pm", "cell": {"a": 4.613, "b": 4.076, "c": 9.139, "beta": 100.33}, "sites": [["Ba", "1a", 0, 0, 0], ["Sr", "1b", 0.167, 0.5, 0.4409], ["As", "1a", 0.4169, 0, 0.7266], ["As", "1a", 0.6229, 0, 0.3201], ["As", "1b", 0.5613, 0.5, 0.1548], ["As", "1b", 0.7408, 0.5, 0.6921]]}}, "notes_on_the_results": {"notes": ["The states at the Fermi level are averaged over about 0.1 eV. Its bands overlap so little that this average may be what gives it most of them, so they and the Sommerfeld coefficient are only rough.", "Through its 9 As, Ba shares faces with 4 Ba and 2 Sr, edges with 6 Sr, and corners with 4 Ba and 2 Sr. Through its 10 As, Sr shares faces with 2 Ba and 4 Sr, edges with 6 Ba, and corners with 2 Ba and 4 Sr.", "No moments survive from a start with parallel spins.", "It has no gap, as the valence and conduction bands overlap, by at least 0.15 eV.", "Its bands, in r²SCAN+rVV10, touch or overlap only slightly, and that functional can close a real gap."]}, "run_times": {"relaxation_and_ground_state": ["The learned potential PET-MAD, first guess at the structure, which DFT may not use (6 atoms): 13 s on 4 vCPUs (AMD EPYC).", "r²SCAN+rVV10 single point, 4 runs (6 atoms): from 8 s (80 k-points, light settings) to 20 s (240 k-points) on 4 vCPUs (AMD EPYC), summing to 56 s.", "r²SCAN+rVV10 single point (6 atoms, 600 k-points): 12 s on 16 vCPUs (AMD EPYC).", "r²SCAN+rVV10 relaxation (6 atoms, 224 k-points, 13 steps): 25 s on 16 vCPUs (AMD EPYC).", "r²SCAN+rVV10 single point with band energies, 2 runs (6 atoms, 280 k-points): 16 s (bands at 386 k-points) and 39 s (bands at 1,344 k-points) on 16 vCPUs (AMD EPYC).", "r²SCAN+rVV10 single point with band energies, 2 runs (6 atoms, 280 k-points): 21 s (bands at 19 k-points) and 23 s (bands at 29 k-points) on 4 vCPUs (AMD EPYC).", "Together these used 32 vCPU-minutes."]}}